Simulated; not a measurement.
{"stack_from_the_bottom_up": "Al3Zr(114) | about 3 O atoms per nm² | Al3Zr(114)", "subject": "The electrical resistance and the adhesion of a join that holds foreign atoms, such as an etch, a precursor or the air leaves, as at the floor of a via in a chip's wiring.", "series": ["Conductors on both sides of about 3 O atoms per nm² (what changes is the conductor)", "O between two crystals of Al3Zr(114) (what changes is its amount)"], "method": {"structure": "Plane-wave PAW r²SCAN in our DFT code, at 0 K, with a smooth cutoff centred on 540 eV and no spin–orbit coupling. The slab has 163 atoms and 117 Å², with vacuum beyond it and a dipole correction. Its crystals share one plane lattice, at which each bulk was relaxed along the normal. Each lead's outer planes keep that bulk's spacing, and the upper ones move as one block. The rest was relaxed with 8 k-points in the plane and 0.2 eV of Gaussian smearing, without spin.", "search": "The learned potentials PET-MAD-XS and PET-MAD proposed forms, in 1,530 relaxations and short anneals. Those varied each crystal's translation and twin, the foreign atoms' places, those of a compound's unlike atoms, and the number of each lead's atoms at its face (by whole formula units), which come from or go to its bulk. 4 of 4 independent searches ended within 0.01 J/m² of PET-MAD's lowest. r²SCAN relaxed 12 forms, and the lowest that kept both leads' crystals whole is given. The faces, their orientation and the repeat were chosen, and the foreign atoms were kept at the join and from forming a gas's molecules, so their loss wasn't tried.", "resistance": "Landauer transmission at zero bias between two semi-infinite perfect crystals, from plane-wave PAW DFT in our DFT code, in r²SCAN, PBEsol and LAK (the meta-GGA of Lebeda, Aschebrock and Kümmel), all on one structure. The junction's potential comes from a slab of 291 atoms, with about 15 Å or more of each crystal, k-points that span 38 Å or more, a Gaussian smearing of 0.1 eV and no search for lower electronic states. Each crystal's potential comes from a bulk run of its own. The plane waves fade out smoothly around 540 eV in r²SCAN, 510 eV in PBEsol and 570 eV in LAK. The conductance per area, G, is averaged over the electrons' energies at 300 K, with the atoms at rest, and is summed over 52 inequivalent k-points in r²SCAN, on a fixed mesh of 10×10. With G₁ and G₂ the perfect crystals' ballistic conductances, the specific resistance is 1/G − (1/G₁ + 1/G₂)/2, a formula that takes the arriving electrons' directions to be randomised. 1 fΩ m² is 10⁻¹⁵ Ω m².", "adhesion": "The work of separation is the least that was found for a cut at the join, with the foreign atoms free to take any place on either face, so a fast crack may need more. The leads' atoms only relax after each such move, though that can rebuild a face. None comes from or goes to the bulk on parting, so the faces keep any vacancies of the join. The potentials relaxed 937 partings, and r²SCAN their best 6. Those came from two independent searches, whose works agreed within 0.01 J/m². They tried other places for the foreign atoms only in cuts that ran among them or within about a plane of the nearest, though then from any depth, and only relaxed the other cuts. Each half keeps the stack's plane lattice, and was shaken and relaxed by r²SCAN, with no other search for reconstructions. The energies are single points with 16 k-points and 0.15 eV of smearing, extrapolated to none, each with a search for lower electronic states, which tries other magnetic orders in r²SCAN only. PBEsol and RPBE use r²SCAN's structures, scaled evenly to their own mean volume of the two leads."}, "checks_and_errors": {"resistance": "This method missed its lab check. On sharp joins of 27 pairs of elemental metals, the main method differed from the resistances measured in cold, mostly sputtered multilayers by a factor of 1.8 on average, with 16 too high, and several off by over threefold. A magnet counted by a quarter of the sum of its two spins' resistances. Without the 4 pairs that mix most in those samples the mean factor was 1.6. Where two pairs' measurements differ by over 75%, it ordered them rightly 83% of the time. Through a layer of h-BN it was many orders of magnitude under the one measurement, whose transferred sheet may not have been in clean contact. We found no usable measurement for a conducting liner, a residue or a compound's join. As a second code, SIESTA with TBtrans repeated 88 of our smaller junctions in PBEsol, on the same structures and by the same formula. Of those, 53 had a liner or residue, and 81 were drawn at random. It gave no result on 2 more. It hadn't finished 2 more. Our DFT code's whole resistance differed from SIESTA's by a median 1.9%, and by at most 17%.", "adhesion": "Works of adhesion missed our lab check, on 12 similar pairs, nearly all with Cu. Clean cells at 0 K differed from the measurements, most of which were made hot, by 99% of their size on average (10 too high).", "our_tests_of_these_stacks": "In 12 stacks, longer leads with refined k-points moved the resistance by under 4%, but by 9% through graphene. In eight, denser k-points moved the work by under 1%. The structure is far less sure. Nearly tied forms have differed twofold in resistance. In ten such joins a repeat of 1.6 to 2 times the area, with nearly the same amount, changed the resistance by a median 11% and by up to 33%. It changed the work by a median 11% and by up to 43%, except that the weakest join's doubled. Those changes include any misses of the searches. In 12 drawn at random, a search of twice the effort from another seed ended over 0.01 J/m² lower twice and higher twice, by up to 0.09 J/m² (about 4% of a typical work). ", "limits": "A join with foreign atoms is in the lowest form that was found with the conductors' faces free to rearrange, and not as a process would leave it. Leads of one conductor are aligned or twinned, so their clean join has no ordinary grain boundary and little or no resistance, whereas two conductors' has its own. The repeat is too small for wide islands. Semilocal functionals can make an oxide or a halide conduct too well."}, "layers_in_r²SCAN": {"lower Al3Zr": {"crystal": "D023", "surface_cells": 2, "principal_strains_in_the_plane_percent": [0.0, 0.0], "strain_along_the_normal_percent": 0.0}, "O": {"atoms": {"O": 3}, "atoms_per_nm2": 2.6, "range_of_their_heights_A": 2.23}, "upper Al3Zr": {"crystal": "D023", "surface_cells": 2, "principal_strains_in_the_plane_percent": [0.0, 0.0], "strain_along_the_normal_percent": 0.0, "least_angle_between_its_closest_rows_and_those_of_the_crystal_below_deg": 0, "orientation": "the lower lead's"}, "the_conductor's_atoms_at_the_join_beyond_two_perfect_faces": 0}, "resistance": {"by_method": {"r²SCAN": {"specific_resistance_fOhm_m2": 1.36, "conductance_per_fOhm_m2": 0.2507, "perfect_crystal's_ballistic_conductance_per_fOhm_m2": 0.381, "percent_of_channels_reflected": 34.2, "change_in_the_resistance_on_every_other_k_point_percent": -2.5}, "PBEsol": {"specific_resistance_fOhm_m2": 1.36, "conductance_per_fOhm_m2": 0.2533, "perfect_crystal's_ballistic_conductance_per_fOhm_m2": 0.387, "percent_of_channels_reflected": 34.5, "change_in_the_resistance_on_every_other_k_point_percent": -2.4}, "LAK": {"specific_resistance_fOhm_m2": 1.37, "conductance_per_fOhm_m2": 0.2499, "perfect_crystal's_ballistic_conductance_per_fOhm_m2": 0.38, "percent_of_channels_reflected": 34.3, "change_in_the_resistance_on_every_other_k_point_percent": -4.3}}, "range_across_methods_as_percent_of_their_mean": 0.6, "what_it_adds_to_a_via_of_10_by_10_nm_in_r²SCAN_ohm": 13.6}, "adhesion": {"the weakest cut": {"work_of_separation_J_m2": {"r²SCAN": 2.39, "PBEsol": 2.54, "RPBE": 1.95}, "O_atoms_on_each_half": {"lower": 1, "upper": 2}, "outer_layers_of_each_relaxed_half_ending_at_its_face": {"lower": "12 Al + 4 Zr / 12 Al + 4 Zr / 1 O", "upper": "12 Al + 4 Zr / 12 Al + 4 Zr / 2 O"}, "work_functions_of_the_parted_faces_in_r²SCAN_eV": {"lower half": 4.3, "upper half": 4.31}}}, "other_low_forms": [{"r²SCAN_energy_over_the_given_form_J_m2": 0.026, "r²SCAN_specific_resistance_fOhm_m2": 1.35}, {"r²SCAN_energy_over_the_given_form_J_m2": 0.04, "r²SCAN_specific_resistance_fOhm_m2": 1.51}], "with_copper_for_comparison": {"Cu(111) | about 3 O atoms per nm² | Cu(111)": {"specific_resistance_fOhm_m2": {"r²SCAN": 0.345, "PBEsol": 0.337, "LAK": 0.352}, "work_of_separation_J_m2": {"r²SCAN": 2.54, "PBEsol": 2.65, "RPBE": 1.66}}}, "bonds_and_charges_in_r²SCAN": {"O": {"its_atoms": {"O": {"atoms": 3, "mean_bader_charge_e": -1.81}}, "their_neighbours": {"O-O": {"shortest_A": 2.59}, "O-Al": {"shortest_A": 1.78, "within_2.24_A": {"for_each_atom": 3.0, "mean_A": 1.84}}, "O-Zr": {"shortest_A": 2.16, "within_2.53_A": {"for_each_atom": 1.0, "mean_A": 2.19}}}, "the_leads'_atoms_within_its_range_of_heights": {"Zr": {"atoms": 4, "mean_bader_charge_e": 0.82}, "Al": {"atoms": 12, "mean_bader_charge_e": 0.04}}, "the_leads'_atoms_that_it_touches_beyond_that_range": {"Al": {"atoms": 3, "mean_bader_charge_e": 0.37}, "Zr": {"atoms": 2, "mean_bader_charge_e": 1.02}}}, "the leads' deeper relaxed planes": {"lower Al3Zr": {"Zr": {"atoms": 7, "mean_bader_charge_e": 0.83}, "Al": {"atoms": 23, "mean_bader_charge_e": -0.3}}, "upper Al3Zr": {"Zr": {"atoms": 8, "mean_bader_charge_e": 0.83}, "Al": {"atoms": 24, "mean_bader_charge_e": -0.28}}}, "net_bader_charge_e_per_nm2": {"O": -4.7}}, "notes": ["From the bottom up, the repeat's layers of atoms around the O are 12 Al + 4 Zr / 12 Al + 4 Zr / 12 Al + 4 Zr + 2 O (over 0.6 Å) / 1 O / 12 Al + 4 Zr / 12 Al + 4 Zr, with 2.4, 2.4, 1.7, 0.8 and 2.4 Å between their mean heights. The plane there that the fewest bonds between the leads' atoms cross has 91% as many as in the lower crystal, counting a bond as fading from 2.92 to 3.26 Å."], "structure": {"about": "The relaxed slab. Its first 32 atoms and its next 32 are perfect crystal, which the lower and the upper lead continue.", "cell_A": [[10.6865, 0.0, 0.0], [2.9968, 10.9143, 0.0], [0.0, 0.0, 35.0]], "atoms_A": [["Zr", 10.237, 3.058, 8.983], ["Zr", 11.735, 8.515, 8.983], ["Al", 5.348, 4.4, 8.929], ["Al", 6.846, 9.857, 8.929], ["Al", 1.747, 0.988, 8.924], ["Al", 3.245, 6.445, 8.924], ["Al", 2.496, 3.716, 8.924], ["Al", 3.994, 9.173, 8.924], ["Al", 7.465, 2.352, 8.924], ["Al", 8.963, 7.809, 8.924], ["Al", 8.214, 5.08, 8.924], ["Al", 9.712, 10.538, 8.924], ["Al", 9.581, 0.303, 8.919], ["Al", 11.08, 5.761, 8.919], ["Zr", 4.693, 1.646, 8.865], ["Zr", 6.191, 7.103, 8.865], ["Zr", 9.487, 6.198, 6.619], ["Zr", 7.989, 0.741, 6.619], ["Al", 4.599, 7.54, 6.564], ["Al", 3.1, 2.083, 6.564], ["Al", 11.684, 4.128, 6.559], ["Al", 13.183, 9.585, 6.559], ["Al", 12.433, 6.856, 6.559], ["Al", 10.935, 1.399, 6.559], ["Al", 6.716, 5.492, 6.559], ["Al", 5.217, 0.035, 6.559], ["Al", 7.465, 8.22, 6.559], ["Al", 5.966, 2.763, 6.559], ["Al", 8.832, 3.443, 6.555], ["Al", 10.331, 8.901, 6.555], ["Zr", 3.944, 4.786, 6.5], ["Zr", 5.442, 10.243, 6.5], ["Zr", 6.856, 6.923, 25.541], ["Zr", 5.357, 1.466, 25.541], ["Al", 11.744, 5.581, 25.595], ["Al", 10.246, 0.124, 25.595], ["Al", 10.377, 10.358, 25.6], ["Al", 8.878, 4.901, 25.6], ["Al", 9.627, 7.629, 25.6], ["Al", 8.129, 2.172, 25.6], ["Al", 4.659, 8.994, 25.6], ["Al", 3.16, 3.537, 25.6], ["Al", 3.91, 6.265, 25.6], ["Al", 2.411, 0.808, 25.6], ["Al", 7.511, 9.678, 25.605], ["Al", 6.012, 4.221, 25.605], ["Zr", 12.399, 8.335, 25.659], ["Zr", 10.901, 2.878, 25.659], ["Zr", 7.605, 3.783, 27.905], ["Zr", 9.103, 9.24, 27.905], ["Al", 1.807, 2.441, 27.96], ["Al", 3.305, 7.898, 27.96], ["Al", 11.126, 7.218, 27.965], ["Al", 9.627, 1.761, 27.965], ["Al", 10.377, 4.489, 27.965], ["Al", 11.875, 9.947, 27.965], ["Al", 5.408, 5.854, 27.965], ["Al", 3.91, 0.396, 27.965], ["Al", 4.659, 3.125, 27.965], ["Al", 6.157, 8.582, 27.965], ["Al", 8.26, 6.538, 27.969], ["Al", 6.762, 1.081, 27.969], ["Zr", 2.462, 5.195, 28.024], ["Zr", 3.96, 10.653, 28.024], ["Zr", 4.724, 4.544, 16.093], ["Zr", 6.368, 9.971, 16.137], ["Al", 10.683, 5.887, 16.04], ["Al", 9.133, 0.415, 16.083], ["Al", 6.962, 2.363, 16.031], ["Al", 8.598, 8.06, 16.106], ["Al", 7.442, 5.261, 16.007], ["Al", 9.311, 10.659, 16.065], ["Al", 2.082, 3.805, 16.082], ["Al", 3.583, 9.294, 16.076], ["Al", 2.799, 6.577, 16.077], ["Al", 1.378, 1.037, 16.079], ["Al", 4.174, 1.777, 16.072], ["Al", 5.587, 7.265, 16.105], ["Zr", 10.116, 2.997, 16.072], ["Zr", 11.54, 8.627, 16.019], ["Zr", 4.033, 7.688, 13.741], ["Zr", 2.554, 2.222, 13.754], ["Al", 9.87, 9.027, 13.706], ["Al", 8.423, 3.526, 13.666], ["Al", 6.179, 5.634, 13.588], ["Al", 4.776, 0.151, 13.67], ["Al", 6.994, 8.35, 13.656], ["Al", 5.496, 2.866, 13.662], ["Al", 11.967, 6.984, 13.688], ["Al", 10.491, 1.504, 13.695], ["Al", 12.75, 9.699, 13.678], ["Al", 11.204, 4.253, 13.702], ["Al", 3.386, 4.931, 13.653], ["Al", 4.961, 10.366, 13.661], ["Zr", 9.194, 6.331, 13.493], ["Zr", 7.72, 0.758, 13.585], ["Zr", 3.309, 10.83, 11.389], ["Zr", 1.785, 5.369, 11.382], ["Al", 6.095, 1.254, 11.302], ["Al", 7.583, 6.718, 11.254], ["Al", 5.5, 8.755, 11.281], ["Al", 4.003, 3.292, 11.287], ["Al", 3.263, 0.572, 11.284], ["Al", 4.742, 6.034, 11.269], ["Al", 11.236, 10.111, 11.289], ["Al", 9.729, 4.658, 11.266], ["Al", 8.982, 1.922, 11.284], ["Al", 10.506, 7.42, 11.268], ["Al", 2.661, 8.073, 11.267], ["Al", 1.157, 2.61, 11.279], ["Zr", 8.461, 9.408, 11.236], ["Zr", 6.963, 3.954, 11.24], ["Zr", 1.553, 5.429, 18.395], ["Zr", 3.089, 10.882, 18.412], ["Al", 6.431, 4.122, 18.481], ["Al", 7.95, 9.601, 18.497], ["Al", 5.08, 8.898, 18.482], ["Al", 3.591, 3.413, 18.468], ["Al", 4.34, 6.144, 18.469], ["Al", 2.871, 0.679, 18.474], ["Al", 10.109, 7.57, 18.513], ["Al", 8.602, 1.982, 18.537], ["Al", 9.432, 4.706, 18.652], ["Al", 10.828, 10.234, 18.48], ["Al", 12.913, 8.194, 18.486], ["Al", 0.782, 2.701, 18.495], ["Zr", 7.105, 6.952, 18.596], ["Zr", 5.646, 1.415, 18.509], ["Zr", 2.358, 2.296, 20.801], ["Zr", 3.848, 7.753, 20.789], ["Al", 7.235, 0.944, 20.84], ["Al", 8.749, 6.396, 20.852], ["Al", 5.873, 5.728, 20.841], ["Al", 4.372, 0.288, 20.85], ["Al", 5.119, 2.995, 20.849], ["Al", 6.601, 8.497, 20.877], ["Al", 10.87, 4.353, 20.93], ["Al", 12.332, 9.816, 20.86], ["Al", 10.095, 1.626, 20.871], ["Al", 11.586, 7.096, 20.867], ["Al", 2.999, 5.054, 20.846], ["Al", 4.471, 10.519, 20.878], ["Zr", 7.889, 3.679, 20.985], ["Zr", 9.383, 9.171, 20.924], ["Zr", 6.098, 10.071, 23.155], ["Zr", 4.609, 4.613, 23.135], ["Al", 11.001, 8.722, 23.221], ["Al", 9.5, 3.26, 23.244], ["Al", 6.613, 2.582, 23.241], ["Al", 8.112, 8.048, 23.236], ["Al", 8.864, 10.778, 23.231], ["Al", 7.366, 5.326, 23.242], ["Al", 0.907, 1.229, 23.247], ["Al", 2.4, 6.685, 23.239], ["Al", 3.144, 9.404, 23.244], ["Al", 1.661, 3.949, 23.253], ["Al", 3.754, 1.911, 23.257], ["Al", 5.239, 7.374, 23.263], ["Zr", 8.636, 0.562, 23.287], ["Zr", 10.136, 6.025, 23.292], ["O", 8.152, 3.7, 15.518], ["O", 8.884, 6.268, 15.681], ["O", 7.883, 5.064, 17.744]]}, "run_times": ["r²SCAN relaxation of a bulk crystal, in our DFT code (8 atoms): 53 s on 16 vCPUs (AMD EPYC).", "r²SCAN relaxation of the bulk crystals on their common plane lattice, in our DFT code (8 atoms): 87 s on 16 vCPUs (AMD EPYC).", "search for the stack's forms with the learned potentials PET-MAD-XS and PET-MAD, 4 runs (163 atoms): 2,651 to 5,169 s each on 16 vCPUs (AMD EPYC, Intel Xeon).", "r²SCAN relaxation of the stack, in our DFT code, 12 runs (163 atoms): 18 to 35 s each on one H100.", "r²SCAN single point, in our DFT code, 3 runs (163 atoms): 58 to 62 s each on one H100.", "search for the weakest cut with the learned potentials PET-MAD-XS and PET-MAD, 2 runs (163 atoms): 339 to 352 s each on 16 vCPUs (AMD EPYC).", "r²SCAN relaxation of one of the parted halves, in our DFT code, 12 runs (65 to 98 atoms): 77 to 483 s each on 16 vCPUs (AMD EPYC, Intel Xeon).", "r²SCAN single point, in our DFT code, 2 runs (81 to 82 atoms): 473 to 824 s each on 16 vCPUs (AMD EPYC, Intel Xeon).", "PBEsol relaxation of a bulk crystal, in our DFT code (8 atoms): 41 s on 16 vCPUs (AMD EPYC).", "PBEsol single point, in our DFT code, 2 runs (81 to 82 atoms): 278 to 321 s each on 16 vCPUs (AMD EPYC).", "RPBE relaxation of a bulk crystal, in our DFT code (8 atoms): 66 s on 16 vCPUs (Intel Xeon).", "RPBE single point, in our DFT code, 2 runs (81 to 82 atoms): 674 to 699 s each on 16 vCPUs (Intel Xeon).", "PBEsol single point, in our DFT code (163 atoms): 35 s on one H100.", "RPBE single point, in our DFT code (163 atoms): 41 s on one H100.", "r²SCAN transmission in our DFT code, 3 runs (291 atoms): 176 to 189 s each on one H100.", "PBEsol transmission in our DFT code (291 atoms): 162 s on one H100.", "LAK transmission in our DFT code (291 atoms): 222 s on one H100."]}